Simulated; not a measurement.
{"material": "amorphous Sb₅₁Se₄₉", "family": "selector and phase-change alloys", "design": {"base": "Sb", "second": "Se", "second_percent": 49, "third": null, "third_percent": 0, "fourth": null, "fourth_percent": 0}, "nominal_atomic_percent": {"Sb": 51.0, "Se": 49.0}, "method": "One cell of this glass, which learned potentials quenched from the melt and DFT then relaxed. One cell's values scatter about the glass's. The melts were cooled under a load, which was chosen to bring six trial glasses near their measured densities. So fast a quench leaves more disorder than a real glass has, and the composition may really crystallise or unmix. VASP then calculated the cells in r²SCAN+rVV10 at one k-point, without spin. A cell counts as relaxed if no force is over 0.15 eV/Å. A learned potential proposes how the ions follow a strain or a field, and directions in which it slides are pinned. That can leave one cell's modulus a fifth too high. The moduli are Voigt's averages, an upper bound. Neighbours are counted within 0.4 Å of the sum of their covalent radii but not across four-membered rings, and their means are over the atoms. The mean bond length averages each kind of bond's median. The formation energy is from the elements' crystals and molecules, whose runs had their own cutoff and k-meshes, with no correction. The electrons' responses are plain r²SCAN's. The spectrum is of independent electrons on a finer mesh, with the empty bands raised by HSE06's shift. Tauc's line is fitted where α is 100,000 to 400,000 per cm. The index is at 1550 nm, from that spectrum alone. The index leaves out the defects' absorption, below the Tauc gap or under 0.25 eV in r²SCAN. A nearly gapless cell's index can be a fifth from the others'.", "check_against_measurements": {"summary": "Against measurements on chalcogenide films and glasses, this method's mean error, and its root-mean-square error in a change, were: density 3% low and 4% (32 cases, and 1 with no value); Young's modulus 14% low and 20% (32 cases); index 7% high and 11% (18 cases); dielectric constant κ 4% high and 24% (8 cases, and 2 with no value); Tauc gap 22% low and 29% (27 cases). Over amorphous materials of all sorts, they were 1% high and 2% for 50 bond lengths, and 1% high and 13% for 53 coordination numbers. Between like materials the Tauc gap did no better than predicting no change. There were too few cases to judge dielectric constant κ. No formation energy or thermal conductivity was compared.", "properties": {"density": {"bar": "met", "least_change_taken_as_resolved": "10%"}, "Young's modulus": {"bar": "missed, with an error in a change of 20%, against a bar of 13% and 44% for predicting no change", "least_change_taken_as_resolved": "22%"}, "refractive index": {"bar": "missed, with an error in a change of 11%, against a bar of 3.5% and 22% for predicting no change", "least_change_taken_as_resolved": "13%"}, "mean bond length": {"bar": "missed, with an error in a change of 2.7% among films, against a bar of 2% and 22% for predicting no change", "least_change_taken_as_resolved": "4%"}, "mean coordination number": {"bar": "missed, with an error in a change of 13% (15% among films), against a bar of 10% and 69% for predicting no change", "least_change_taken_as_resolved": "17%"}}, "failed": {"Tauc gap, between like materials": "an error in a change of 29%, against a bar of 9% and 24% for predicting no change"}}, "atoms_in_the_cell": {"Sb": 50, "Se": 48}, "density_g_per_cm3": 5.442, "youngs_modulus_gpa": 20.345, "mean_coordination": 2.653, "mean_bond_length_angstrom": 2.698, "formation_energy_ev_per_atom": -0.126, "bulk_modulus_gpa": 16.062, "shear_modulus_gpa": 7.893, "failures": [], "structure_from_the_learned_potential": {"cubic_cell_side_angstrom": 14.241, "positions_angstrom": {"Sb": [[1.7, 4.433, 11.622], [2.775, 3.54, 7.893], [4.756, 10.714, 3.187], [12.019, 13.04, 13.045], [5.754, 2.659, 9.841], [6.037, 4.861, 1.737], [8.073, 9.502, 2.783], [2.75, 14.017, 10.008], [1.306, 0.339, 6.773], [2.001, 7.859, 13.371], [8.262, 7.872, 13.593], [9.517, 10.527, 5.049], [10.255, 12.336, 10.291], [11.514, 1.701, 3.668], [8.091, 6.194, 5.064], [1.23, 7.306, 9.2], [11.089, 12.356, 3.471], [6.798, 0.163, 3.737], [4.461, 7.638, 3.946], [4.539, 5.865, 7.704], [6.733, 10.488, 10.169], [6.507, 1.607, 13.726], [14.127, 11.562, 1.808], [3.313, 12.487, 6.751], [7.037, 13.248, 7.612], [3.262, 9.914, 10.085], [8.725, 5.486, 0.921], [7.384, 2.62, 6.155], [13.761, 4.218, 1.81], [6.289, 12.625, 1.551], [6.599, 6.839, 11.479], [2.001, 11.856, 14.125], [11.976, 4.161, 6.606], [13.197, 14.214, 1.137], [13.114, 2.266, 10.4], [10.921, 4.491, 12.507], [13.673, 10.293, 5.737], [10.7, 8.006, 9.987], [9.393, 2.515, 9.776], [0.45, 8.092, 1.606], [13.666, 13.104, 8.523], [2.378, 14.023, 2.948], [1.231, 1.164, 13.998], [12.038, 6.802, 5.379], [5.411, 4.428, 13.217], [1.037, 6.03, 5.31], [12.527, 10.307, 13.981], [9.231, 13.169, 14.027], [2.626, 3.674, 5.024], [10.132, 10.91, 1.251]], "Se": [[11.392, 3.136, 1.53], [1.01, 10.138, 12.387], [4.682, 14.099, 0.173], [13.684, 3.45, 4.768], [2.756, 7.592, 6.769], [5.352, 9.124, 12.092], [0.532, 13.886, 11.31], [10.666, 7.413, 12.549], [12.647, 6.487, 1.259], [9.776, 7.378, 6.582], [2.925, 4.769, 13.883], [9.975, 3.516, 4.937], [0.256, 13.913, 4.496], [4.187, 0.53, 4.64], [7.882, 4.244, 8.101], [2.13, 2.217, 2.018], [7.471, 0.747, 10.386], [14.042, 3.307, 13.359], [11.809, 4.658, 10.069], [11.08, 1.671, 11.966], [5.447, 7.475, 1.558], [9.526, 0.148, 2.666], [7.317, 2.271, 1.814], [3.814, 1.685, 11.407], [9.425, 7.155, 2.884], [0.476, 4.989, 8.224], [2.62, 11.207, 4.57], [0.147, 6.6, 11.889], [8.91, 0.629, 6.854], [3.476, 9.984, 0.964], [1.594, 11.027, 8.218], [8.452, 4.182, 11.71], [13.027, 8.252, 7.328], [1.945, 6.267, 2.767], [8.114, 8.249, 9.536], [3.438, 6.337, 10.285], [12.1, 12.117, 6.628], [11.94, 9.511, 3.926], [4.909, 5.064, 4.951], [8.832, 11.429, 8.233], [11.886, 10.32, 10.153], [8.839, 11.264, 12.176], [4.15, 12.156, 11.187], [12.099, 1.113, 8.329], [6.947, 12.004, 5.214], [5.097, 1.671, 7.516], [5.129, 9.663, 8.26], [6.61, 8.284, 5.399]]}}, "structure_relaxed_by_dft": {"cubic_cell_side_angstrom": 14.445, "positions_angstrom": {"Sb": [[1.756, 4.422, 11.884], [2.808, 3.491, 8.043], [4.486, 11.065, 3.202], [13.089, 12.518, 12.671], [6.043, 2.664, 9.934], [6.192, 5.09, 1.858], [8.145, 9.818, 2.653], [3.094, 14.162, 10.005], [1.205, 0.288, 6.83], [2.075, 7.753, 13.714], [8.301, 8.059, 13.669], [9.332, 10.797, 5.141], [10.712, 12.607, 10.981], [11.594, 1.869, 3.941], [8.205, 6.493, 4.851], [1.309, 7.207, 9.307], [11.281, 12.44, 3.801], [7.096, 0.329, 3.466], [4.519, 8.172, 3.83], [4.634, 5.784, 7.775], [6.873, 10.854, 10.258], [6.646, 1.798, 13.76], [14.212, 11.84, 1.714], [3.281, 12.657, 6.784], [7.223, 13.465, 7.573], [3.334, 10.064, 10.218], [8.838, 5.755, 0.907], [7.517, 2.697, 6.258], [13.907, 4.241, 1.877], [6.601, 12.955, 1.254], [6.647, 7.065, 11.52], [1.884, 11.894, 14.191], [12.135, 4.341, 6.791], [13.028, 14.227, 0.537], [13.387, 2.541, 10.432], [11.044, 4.427, 12.699], [13.729, 10.536, 6.02], [10.749, 8.139, 10.162], [9.666, 2.56, 9.864], [0.472, 8.055, 1.723], [13.823, 13.383, 8.734], [2.193, 13.97, 3.111], [1.082, 1.115, 14.272], [12.169, 6.947, 5.483], [5.523, 4.598, 13.536], [1.045, 5.884, 5.29], [12.614, 10.237, 14.345], [9.214, 13.531, 14.404], [2.825, 3.614, 5.158], [10.336, 11.297, 1.362]], "Se": [[11.57, 3.08, 1.676], [1.008, 9.933, 12.662], [4.873, 0.03, 0.125], [13.886, 3.459, 5.048], [2.805, 7.509, 7.032], [5.375, 9.201, 12.255], [0.785, 0.134, 11.045], [10.704, 7.525, 12.72], [12.852, 6.519, 1.238], [9.832, 7.438, 6.593], [3.033, 4.419, 14.153], [10.106, 3.733, 5.09], [0.068, 13.871, 4.695], [4.121, 0.182, 4.677], [8.092, 4.269, 8.225], [1.726, 1.942, 2.241], [7.755, 0.734, 10.358], [14.234, 3.323, 13.731], [11.919, 4.848, 10.283], [11.435, 1.732, 12.076], [5.474, 7.66, 1.493], [9.709, 0.156, 2.908], [7.605, 2.441, 1.635], [4.101, 1.647, 11.431], [9.624, 7.558, 2.756], [0.459, 4.871, 8.376], [2.462, 11.048, 4.875], [0.22, 6.534, 12.246], [9.1, 0.667, 6.828], [3.379, 10.157, 0.985], [1.588, 11.328, 8.509], [8.602, 4.131, 11.862], [13.19, 8.292, 7.454], [1.96, 6.197, 2.816], [8.159, 8.529, 9.705], [3.416, 6.218, 10.555], [12.093, 12.315, 6.899], [12.191, 9.761, 4.063], [5.033, 5.024, 5.209], [8.816, 11.686, 8.454], [11.962, 10.404, 10.236], [8.932, 11.557, 12.559], [4.102, 12.26, 11.498], [12.337, 1.263, 8.432], [7.097, 12.31, 5.079], [5.218, 1.791, 7.611], [5.22, 10.046, 8.386], [6.717, 8.568, 5.266]]}}, "run_times": ["melt and quench on a learned NEP in LAMMPS, and an anneal on PET-MAD-S 1.6, 6 runs (98 to 102 atoms): 981 to 1,032 s each on 4 vCPUs (AMD EPYC).", "r²SCAN+rVV10 relaxation in VASP, 6 runs (98 to 102 atoms): 551 to 1,735 s each on 16 vCPUs (AMD EPYC).", "r²SCAN response to a field in VASP, 3 runs (98 to 102 atoms): 1,945 to 3,899 s each on 16 vCPUs (AMD EPYC).", "r²SCAN+rVV10 force constants in VASP, 3 runs (98 to 102 atoms): 351 to 655 s each on 16 vCPUs (AMD EPYC, Intel Xeon).", "r²SCAN+rVV10 elastic constants in VASP, 6 runs (98 to 102 atoms): 461 to 1,263 s each on 16 vCPUs (AMD EPYC, Intel Xeon).", "HSE06 levels in VASP, 4 runs (98 to 102 atoms): 145 to 247 s each on 16 vCPUs (AMD EPYC, Intel Xeon).", "r²SCAN optical spectrum in VASP, 4 runs (98 to 102 atoms): 449 to 652 s each on 16 vCPUs (AMD EPYC).", "r²SCAN response to a field in VASP, with no result: 4,957 s on 16 vCPUs (AMD EPYC)."]}